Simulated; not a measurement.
{"formula": "Ca2Pd3AgAs4", "space_group": "P-4m2", "property": "orbital make-up of the electronic states", "method": {"name": "r²SCAN, with Löwdin's projections of the states", "program": "our DFT code", "known_error": "In our tests on 61 crystals, our DFT code and VASP agreed within 0.05 eV on a centre and 1 point on a share nine times in ten, but another choice of orbitals often changes a share by 10 to 60% of itself, and typically moves a centre by 0.1 eV, or by 0.3 for an early metal's d and 0.7 for a metal's p."}, "notes": ["Our DFT code projects the states on free atoms' orbitals, made orthogonal by Löwdin's method, and our own script averages over energy, so counts and shares are approximate.", "A shell's centre is the mean energy of the middle 80% of its filled states, over all its element's atoms, and its marks are the means around their 10% and 90% points. Its count includes its share of the bonds, so a formally empty shell has one too.", "Energies are from the Fermi level, and states are counted down to −12 eV, or −17 for As 4s and As 4p. A shell may have gaps between its marks, so its centre is a mean and needn't be a level. Weight in a distant band can pull a mark far out, and the centre too.", "Densities of states are of both spins, and are converged to about 5%, except beside narrow peaks and in dips. Those at the Fermi level are averaged over about 0.1 eV, so beside a steep edge they take in its tail.", "The rest of the states lies in shells that aren't named, such as most elements' outer s, or in no orbital, as between the atoms. Most metals' empty p shells aren't projected on, so their neighbours' counts and shares take in part of that weight.", "The empty d shell of Ca is projected on for the shares, and not for the counts.", "The d shell of Ca is wide enough to take in part of the neighbours' states, so its weight at the Fermi level can be too high."], "structure": {"cell": {"a": 4.351, "c": 10.352}, "sites": [["Ca", "2g", 0, 0.5, 0.2515], ["Pd", "1a", 0, 0, 0], ["Pd", "2g", 0, 0.5, 0.6213], ["Ag", "1b", 0.5, 0.5, 0], ["As", "1c", 0.5, 0.5, 0.5], ["As", "1d", 0, 0, 0.5], ["As", "2g", 0, 0.5, 0.8569]], "relaxed_in": "r²SCAN", "starting_structure": "a calculated one from the Alexandria database"}, "values": {"filled_shells": {"Pd 4d": {"electrons_per_atom": 9.3, "centre_eV": -3.53, "lower_mark_eV": -5.5, "upper_mark_eV": -1.5}, "Ag 4d": {"electrons_per_atom": 9.8, "centre_eV": -5.11, "lower_mark_eV": -5.9, "upper_mark_eV": -3.3}, "As 4s": {"electrons_per_atom": 1.7, "centre_eV": -11.25, "lower_mark_eV": -12.8, "upper_mark_eV": -4.5}, "As 4p": {"electrons_per_atom": 3.9, "centre_eV": -3.59, "lower_mark_eV": -6.1, "upper_mark_eV": -0.7}}, "states_at_the_fermi_level_per_eV_per_atom": 0.27, "mean_states_per_eV_per_atom_in_ranges_from_the_fermi_level": {"−1.5 to 0 eV": 0.54, "−0.3 to 0 eV": 0.31, "0 to 0.3 eV": 0.3, "0 to 1.5 eV": 0.3}, "shares_at_the_fermi_level_percent": {"As 4p": 48, "Pd 4d": 26, "Ca 3d": 10, "As 4s": 5, "Ag 4d": 3, "the rest": 8}, "states_at_the_fermi_level_per_eV_per_atom_of_its_element": {"Ca 3d": 0.13, "Pd 4d": 0.24, "Ag 4d": 0.08, "As 4s": 0.032, "As 4p": 0.32}}, "ground_state": {"method": "r²SCAN", "program": "our DFT code", "energy_above_hull_meV_per_atom": 59, "magnetic_order": "none"}, "notes_on_the_results": {"notes": ["Within 1.5 eV of the Fermi level the density of states, per eV and atom and averaged over about 0.1 eV, is highest (0.70) at −1.25 eV. Within 1.5 eV of the Fermi level it is lowest (0.16) at the upper end of that range."]}, "run_times": {"this_property": ["Our DFT code, r²SCAN single point with density of states, 2 runs (10 atoms, 256 k-points, 1,575-point k-mesh for the density of states): 24 to 30 s each on 16 vCPUs (AMD EPYC).", "Of these, the runs added for the analysis of the shells (methods run: r²SCAN) used 8.0 vCPU-minutes.", "Of these, the runs added for the analysis of the Fermi level (methods run: r²SCAN) used 6.4 vCPU-minutes.", "A calculation may also rest on runs that weren't added for it."]}}